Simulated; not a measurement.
{"material": "amorphous Mg₀.₈Y₀.₂O₁.₁ on 4H-SiC", "family": "amorphous insulators on GaN and silicon carbide", "design": {"channel": "4H-SiC", "host": "Mg", "guest": "Y", "share": 0.2, "nitrogen": 0}, "what": "one periodic stack of partly crystallised Mg₀.₈Y₀.₂O₁.₁ and 4H-SiC(0001), with two interfaces", "formula": "Mg40Y10C120H24O67Si120", "method": "Quenched from the melt with the learned potential PET-MAD, and partly relaxed in r²SCAN with the channel's inner planes held. The barriers use this stack's line-up, HSE06 edges for the channel, and dielectric-dependent PBE0 edges for the vibrating glass. The channel is two mirrored halves, whose backs are capped with hydrogen and face each other across a gap.", "check_against_measurements": {"summary": "Barriers for holes were compared with 18 photoemission values from three groups, mostly of simple oxides on GaN. A change of insulator within one group's values was 0.63 eV off, against 1.03 eV for predicting no change, but among the metal oxides alone it was hardly better than predicting no change. Barriers for electrons failed the same check (1.6 eV off, no better than no change), and oxynitrides, the interface's own dipole and the other properties are unchecked.", "properties": {"barrier for holes": {"bar": "missed, with an error in a change of 0.63 eV, where 0.5 was allowed and predicting no change gives 1.03", "least_change_taken_as_resolved": "0.65 eV"}}, "failed": {"barrier for electrons": "an error in a change of 1.63 eV, against a bar of 0.50 and 1.60 for predicting no change"}}, "known_limit": "Against 12 measured cases on GaN and SiC, ten of this method's conduction edges were within about 0.8 eV, as often high as low. MgO's was about 3 eV too low, and that of an oxide of Al and Ti 1.5 eV too high. So a change in the barrier for electrons between insulators was no better than predicting none.", "caveats": ["By our own rule, a cell is partly crystallised if its cations' strongest Bragg peak is over half a perfect crystal's. Glassy ones have 0.15 to 0.4 of it, and some lie between.", "The hybrid's gaps of these glasses can miss those of real films by about 2 eV either way. Silica's is 9.9 eV against a measured 8.9 (Afanas'ev and Stesmans, 2000), and MgO's barriers on GaN are 2.3 eV for holes and 0.1 for electrons, against a measured 1.2 and 2.8 (Supardan and colleagues, 2019)."], "why_null": "On GaN, this method put the conduction edge about 3 eV too low for MgO, and 1.5 eV too high for an oxide of Al and Ti, so it gives no barrier for electrons for insulators like those.", "quench_ps": 13.8, "partly_crystallised": true, "strongest_bragg_peak_of_the_cations": 0.519, "barriers_ev": {"electrons": null, "holes": 2.718}, "r2scan_gap_at_one_k_point_ev": 2.237, "largest_force_left_ev_angstrom": 0.034, "structure_from_learned_potential": {"lattice_angstrom": [[9.228, 5.328, 0.0], [-9.228, 5.328, 0.0], [0.0, 0.0, 43.571]], "sites_fractional": [["Si", 0.0012, 0.5055, 0.6285], ["Si", 0.1685, 0.8365, 0.629], ["Si", 0.0012, 0.0024, 0.6292], ["Si", 0.1705, 0.3358, 0.6285], ["Si", 0.3342, 0.6692, 0.629], ["Si", 0.3356, 0.1689, 0.6293], ["Si", 0.5012, 0.5018, 0.6289], ["Si", 0.6673, 0.8352, 0.6289], ["Si", 0.5004, 0.0021, 0.6293], ["Si", 0.6675, 0.3352, 0.6296], ["Si", 0.834, 0.6693, 0.6291], ["Si", 0.8316, 0.1664, 0.6286], ["C", 0.1682, 0.6697, 0.6145], ["C", 0.3345, 0.0023, 0.6147], ["C", 0.1682, 0.1681, 0.6147], ["C", 0.335, 0.5028, 0.6145], ["C", 0.5008, 0.8355, 0.6148], ["C", 0.5015, 0.3352, 0.6149], ["C", 0.6675, 0.6686, 0.6147], ["C", 0.8344, 0.0015, 0.6147], ["C", 0.6668, 0.1687, 0.6148], ["C", 0.8333, 0.502, 0.6148], ["C", 0.001, 0.8355, 0.6149], ["C", 0.001, 0.3356, 0.6155], ["Si", 0.1669, 0.6673, 0.5711], ["Si", 0.3335, 0.0004, 0.5712], ["Si", 0.1669, 0.1667, 0.5712], ["Si", 0.3337, 0.5006, 0.5711], ["Si", 0.5, 0.8337, 0.5713], ["Si", 0.5002, 0.3335, 0.5713], ["Si", 0.6668, 0.667, 0.5712], ["Si", 0.8334, 0.0001, 0.5712], ["Si", 0.6664, 0.167, 0.5712], ["Si", 0.833, 0.5002, 0.5712], ["Si", 0.0001, 0.8337, 0.5713], ["Si", 0.0001, 0.3337, 0.5714], ["C", 0.1667, 0.5, 0.5568], ["C", 0.3333, 0.8333, 0.5568], ["C", 0.1667, 1.0, 0.5568], ["C", 0.3333, 0.3333, 0.5568], ["C", 0.5, 0.6667, 0.5568], ["C", 0.5, 0.1667, 0.5568], ["C", 0.6667, 0.5, 0.5568], ["C", 0.8333, 0.8333, 0.5568], ["C", 0.6667, 1.0, 0.5568], ["C", 0.8333, 0.3333, 0.5568], ["C", 0.0, 0.6667, 0.5568], ["C", 0.0, 0.1667, 0.5568], ["Si", 0.1667, 0.5, 0.5134], ["Si", 0.3333, 0.8333, 0.5134], ["Si", 0.1667, 1.0, 0.5134], ["Si", 0.3333, 0.3333, 0.5134], ["Si", 0.5, 0.6667, 0.5134], ["Si", 0.5, 0.1667, 0.5134], ["Si", 0.6667, 0.5, 0.5134], ["Si", 0.8333, 0.8333, 0.5134], ["Si", 0.6667, 1.0, 0.5134], ["Si", 0.8333, 0.3333, 0.5134], ["Si", 0.0, 0.6667, 0.5134], ["Si", 0.0, 0.1667, 0.5134], ["C", 0.1667, 0.6667, 0.4989], ["C", 0.3333, 0.0, 0.4989], ["C", 0.1667, 0.1667, 0.4989], ["C", 0.3333, 0.5, 0.4989], ["C", 0.5, 0.8333, 0.4989], ["C", 0.5, 0.3333, 0.4989], ["C", 0.6667, 0.6667, 0.4989], ["C", 0.8333, 0.0, 0.4989], ["C", 0.6667, 0.1667, 0.4989], ["C", 0.8333, 0.5, 0.4989], ["C", 0.0, 0.8333, 0.4989], ["C", 0.0, 0.3333, 0.4989], ["Si", 0.1667, 0.6667, 0.4556], ["Si", 0.3333, 0.0, 0.4556], ["Si", 0.1667, 0.1667, 0.4556], ["Si", 0.3333, 0.5, 0.4556], ["Si", 0.5, 0.8333, 0.4556], ["Si", 0.5, 0.3333, 0.4556], ["Si", 0.6667, 0.6667, 0.4556], ["Si", 0.8333, 0.0, 0.4556], ["Si", 0.6667, 0.1667, 0.4556], ["Si", 0.8333, 0.5, 0.4556], ["Si", 0.0, 0.8333, 0.4556], ["Si", 0.0, 0.3333, 0.4556], ["C", 1.0, 0.5, 0.4413], ["C", 0.1667, 0.8333, 0.4413], ["C", 0.0, 0.0, 0.4413], ["C", 0.1667, 0.3333, 0.4413], ["C", 0.3333, 0.6667, 0.4413], ["C", 0.3333, 0.1667, 0.4413], ["C", 0.5, 0.5, 0.4413], ["C", 0.6667, 0.8333, 0.4413], ["C", 0.5, 1.0, 0.4413], ["C", 0.6667, 0.3333, 0.4413], ["C", 0.8333, 0.6667, 0.4413], ["C", 0.8333, 0.1667, 0.4413], ["Si", 1.0, 0.5, 0.3978], ["Si", 0.1667, 0.8333, 0.3978], ["Si", 0.0, 0.0, 0.3978], ["Si", 0.1667, 0.3333, 0.3978], ["Si", 0.3333, 0.6667, 0.3978], ["Si", 0.3333, 0.1667, 0.3978], ["Si", 0.5, 0.5, 0.3978], ["Si", 0.6667, 0.8333, 0.3978], ["Si", 0.5, 1.0, 0.3978], ["Si", 0.6667, 0.3333, 0.3978], ["Si", 0.8333, 0.6667, 0.3978], ["Si", 0.8333, 0.1667, 0.3978], ["C", 0.1667, 0.6667, 0.3833], ["C", 0.3333, 0.0, 0.3833], ["C", 0.1667, 0.1667, 0.3833], ["C", 0.3333, 0.5, 0.3833], ["C", 0.5, 0.8333, 0.3833], ["C", 0.5, 0.3333, 0.3833], ["C", 0.6667, 0.6667, 0.3833], ["C", 0.8333, 0.0, 0.3833], ["C", 0.6667, 0.1667, 0.3833], ["C", 0.8333, 0.5, 0.3833], ["C", 0.0, 0.8333, 0.3833], ["C", 0.0, 0.3333, 0.3833], ["H", 0.1667, 0.6667, 0.3588], ["H", 0.3333, 0.0, 0.3588], ["H", 0.1667, 0.1667, 0.3588], ["H", 0.3333, 0.5, 0.3588], ["H", 0.5, 0.8333, 0.3588], ["H", 0.5, 0.3333, 0.3588], ["H", 0.6667, 0.6667, 0.3588], ["H", 0.8333, 0.0, 0.3588], ["H", 0.6667, 0.1667, 0.3588], ["H", 0.8333, 0.5, 0.3588], ["H", 0.0, 0.8333, 0.3588], ["H", 0.0, 0.3333, 0.3588], ["Si", 0.0058, 0.5055, 0.9998], ["Si", 0.1741, 0.8386, 1.0], ["Si", 0.0068, 0.0018, 0.0002], ["Si", 0.1691, 0.3371, 0.9987], ["Si", 0.3389, 0.6702, 0.9991], ["Si", 0.3372, 0.1682, 0.9982], ["Si", 0.5031, 0.5033, 0.999], ["Si", 0.6694, 0.8363, 0.9991], ["Si", 0.5053, 0.004, 0.9997], ["Si", 0.6697, 0.3377, 0.9995], ["Si", 0.8356, 0.6686, 0.0006], ["Si", 0.8381, 0.1746, 0.0004], ["C", 0.1724, 0.6708, 0.0139], ["C", 0.3384, 0.0037, 0.0142], ["C", 0.171, 0.1703, 0.0134], ["C", 0.3369, 0.5029, 0.0136], ["C", 0.504, 0.8364, 0.0139], ["C", 0.5024, 0.3367, 0.0135], ["C", 0.669, 0.6697, 0.0139], ["C", 0.8373, 0.0038, 0.0132], ["C", 0.6698, 0.1709, 0.0143], ["C", 0.837, 0.5029, 0.0142], ["C", 0.004, 0.8342, 0.0144], ["C", 0.0042, 0.3383, 0.0145], ["Si", 0.1678, 0.6673, 0.0576], ["Si", 0.3342, 0.0008, 0.0576], ["Si", 0.1677, 0.1676, 0.0573], ["Si", 0.3339, 0.5003, 0.0574], ["Si", 0.5005, 0.8337, 0.0575], ["Si", 0.5001, 0.3338, 0.0573], ["Si", 0.6667, 0.667, 0.0576], ["Si", 0.8338, 0.0006, 0.0574], ["Si", 0.667, 0.1674, 0.0577], ["Si", 0.8339, 0.5003, 0.0577], ["Si", 0.0008, 0.8334, 0.0579], ["Si", 0.0008, 0.3342, 0.0578], ["C", 0.1667, 0.5, 0.0721], ["C", 0.3333, 0.8333, 0.0721], ["C", 0.1667, 1.0, 0.0721], ["C", 0.3333, 0.3333, 0.0721], ["C", 0.5, 0.6667, 0.0721], ["C", 0.5, 0.1667, 0.0721], ["C", 0.6667, 0.5, 0.0721], ["C", 0.8333, 0.8333, 0.0721], ["C", 0.6667, 1.0, 0.0721], ["C", 0.8333, 0.3333, 0.0721], ["C", 0.0, 0.6667, 0.0721], ["C", 0.0, 0.1667, 0.0721], ["Si", 0.1667, 0.5, 0.1156], ["Si", 0.3333, 0.8333, 0.1156], ["Si", 0.1667, 1.0, 0.1156], ["Si", 0.3333, 0.3333, 0.1156], ["Si", 0.5, 0.6667, 0.1156], ["Si", 0.5, 0.1667, 0.1156], ["Si", 0.6667, 0.5, 0.1156], ["Si", 0.8333, 0.8333, 0.1156], ["Si", 0.6667, 1.0, 0.1156], ["Si", 0.8333, 0.3333, 0.1156], ["Si", 0.0, 0.6667, 0.1156], ["Si", 0.0, 0.1667, 0.1156], ["C", 0.1667, 0.6667, 0.13], ["C", 0.3333, 0.0, 0.13], ["C", 0.1667, 0.1667, 0.13], ["C", 0.3333, 0.5, 0.13], ["C", 0.5, 0.8333, 0.13], ["C", 0.5, 0.3333, 0.13], ["C", 0.6667, 0.6667, 0.13], ["C", 0.8333, 0.0, 0.13], ["C", 0.6667, 0.1667, 0.13], ["C", 0.8333, 0.5, 0.13], ["C", 0.0, 0.8333, 0.13], ["C", 0.0, 0.3333, 0.13], ["Si", 0.1667, 0.6667, 0.1734], ["Si", 0.3333, 0.0, 0.1734], ["Si", 0.1667, 0.1667, 0.1734], ["Si", 0.3333, 0.5, 0.1734], ["Si", 0.5, 0.8333, 0.1734], ["Si", 0.5, 0.3333, 0.1734], ["Si", 0.6667, 0.6667, 0.1734], ["Si", 0.8333, 0.0, 0.1734], ["Si", 0.6667, 0.1667, 0.1734], ["Si", 0.8333, 0.5, 0.1734], ["Si", 0.0, 0.8333, 0.1734], ["Si", 0.0, 0.3333, 0.1734], ["C", 1.0, 0.5, 0.1877], ["C", 0.1667, 0.8333, 0.1877], ["C", 0.0, 0.0, 0.1877], ["C", 0.1667, 0.3333, 0.1877], ["C", 0.3333, 0.6667, 0.1877], ["C", 0.3333, 0.1667, 0.1877], ["C", 0.5, 0.5, 0.1877], ["C", 0.6667, 0.8333, 0.1877], ["C", 0.5, 1.0, 0.1877], ["C", 0.6667, 0.3333, 0.1877], ["C", 0.8333, 0.6667, 0.1877], ["C", 0.8333, 0.1667, 0.1877], ["Si", 1.0, 0.5, 0.2311], ["Si", 0.1667, 0.8333, 0.2311], ["Si", 0.0, 0.0, 0.2311], ["Si", 0.1667, 0.3333, 0.2311], ["Si", 0.3333, 0.6667, 0.2311], ["Si", 0.3333, 0.1667, 0.2311], ["Si", 0.5, 0.5, 0.2311], ["Si", 0.6667, 0.8333, 0.2311], ["Si", 0.5, 1.0, 0.2311], ["Si", 0.6667, 0.3333, 0.2311], ["Si", 0.8333, 0.6667, 0.2311], ["Si", 0.8333, 0.1667, 0.2311], ["C", 0.1667, 0.6667, 0.2456], ["C", 0.3333, 0.0, 0.2456], ["C", 0.1667, 0.1667, 0.2456], ["C", 0.3333, 0.5, 0.2456], ["C", 0.5, 0.8333, 0.2456], ["C", 0.5, 0.3333, 0.2456], ["C", 0.6667, 0.6667, 0.2456], ["C", 0.8333, 0.0, 0.2456], ["C", 0.6667, 0.1667, 0.2456], ["C", 0.8333, 0.5, 0.2456], ["C", 0.0, 0.8333, 0.2456], ["C", 0.0, 0.3333, 0.2456], ["H", 0.1667, 0.6667, 0.2702], ["H", 0.3333, 0.0, 0.2702], ["H", 0.1667, 0.1667, 0.2702], ["H", 0.3333, 0.5, 0.2702], ["H", 0.5, 0.8333, 0.2702], ["H", 0.5, 0.3333, 0.2702], ["H", 0.6667, 0.6667, 0.2702], ["H", 0.8333, 0.0, 0.2702], ["H", 0.6667, 0.1667, 0.2702], ["H", 0.8333, 0.5, 0.2702], ["H", 0.0, 0.8333, 0.2702], ["H", 0.0, 0.3333, 0.2702], ["Mg", 0.3258, 0.7002, 0.8786], ["O", 0.009, 0.6799, 0.9112], ["O", 0.5129, 0.7022, 0.8985], ["O", 0.5017, 0.5023, 0.6667], ["Mg", 0.2131, 0.5244, 0.8106], ["Mg", 0.8365, 0.8209, 0.8106], ["O", 0.8254, 0.0015, 0.8203], ["O", 0.5142, 0.0069, 0.9619], ["Mg", 0.3658, 0.8591, 0.8033], ["O", 0.1792, 0.3369, 0.6664], ["O", 0.8507, 0.3623, 0.9098], ["O", 0.1794, 0.5147, 0.9062], ["Y", 0.8276, 0.6476, 0.7518], ["O", 0.8282, 0.3398, 0.7213], ["Mg", 0.3474, 0.1622, 0.7518], ["O", 0.1653, 0.3481, 0.9615], ["O", 0.0303, 0.3477, 0.7912], ["O", 0.4605, 0.3351, 0.7784], ["O", 0.3379, 0.1695, 0.6672], ["Mg", 0.0102, 0.3536, 0.9354], ["O", 0.6592, 0.5127, 0.7189], ["O", 0.1802, 0.8452, 0.9619], ["O", 0.175, 0.1858, 0.8365], ["O", 0.0115, 0.8293, 0.8351], ["Y", 0.8832, 0.7137, 0.8758], ["O", 0.5176, 0.8602, 0.7742], ["O", 0.6639, 0.1728, 0.785], ["Mg", 0.6529, 0.831, 0.7454], ["O", 0.8244, 0.16, 0.6665], ["Mg", 0.5043, 0.3337, 0.6951], ["Mg", 0.5074, 0.8469, 0.9338], ["O", 0.6766, 0.0142, 0.9089], ["O", 0.0135, 0.1643, 0.7199], ["O", 0.5433, 0.3525, 0.8408], ["Mg", 0.1721, 0.8348, 0.7508], ["Y", 0.9973, 0.3376, 0.6949], ["Y", 0.181, 0.3175, 0.8776], ["Mg", 0.5294, 0.029, 0.7492], ["O", 0.6957, 0.7134, 0.8448], ["O", 0.3602, 0.4992, 0.8377], ["O", 0.3392, 0.3374, 0.7208], ["O", 0.3327, 0.6699, 0.6669], ["O", 0.8321, 0.667, 0.9623], ["Mg", 0.4977, 0.8378, 0.6922], ["Mg", 0.0037, 0.8373, 0.6915], ["Mg", 0.5183, 0.6752, 0.8081], ["O", 0.9983, 0.2007, 0.9032], ["O", 0.1998, 0.6896, 0.7838], ["Mg", 0.4872, 0.329, 0.936], ["O", 0.52, 0.1882, 0.9111], ["O", 0.1266, 0.1358, 0.7773], ["O", 0.0107, 0.5146, 0.9619], ["O", 0.9972, 0.8365, 0.7765], ["O", 0.0012, 0.515, 0.6665], ["O", 0.3645, 0.3781, 0.9054], ["Mg", 0.6218, 0.3319, 0.7994], ["Y", 0.5263, 0.5271, 0.8719], ["Mg", 0.6642, 0.6704, 0.6914], ["Mg", 0.005, 0.824, 0.9418], ["Mg", 0.1679, 0.676, 0.6942], ["O", 0.6671, 0.8356, 0.6668], ["Mg", 0.364, 0.0124, 0.9343], ["O", 0.6837, 0.5182, 0.9048], ["O", 0.1697, 0.8384, 0.6668], ["Y", 0.6777, 0.8931, 0.8699], ["O", 0.3439, 0.673, 0.961], ["O", 0.6688, 0.3356, 0.6677], ["Y", 0.6743, 0.3261, 0.8781], ["O", 0.1727, 0.0023, 0.7207], ["O", 0.0018, 0.0038, 0.6672], ["Mg", 0.3442, 0.509, 0.6922], ["Mg", 0.3342, 0.0005, 0.6937], ["O", 0.66, 0.9955, 0.719], ["Mg", 0.8287, 0.5033, 0.6937], ["Mg", 0.6748, 0.6746, 0.9366], ["Mg", 0.658, 0.0052, 0.8044], ["O", 0.3453, 0.1631, 0.961], ["O", 0.3391, 0.8379, 0.9103], ["Mg", 0.6757, 0.1771, 0.9364], ["O", 0.5009, 0.6711, 0.7197], ["O", 0.6754, 0.7036, 0.7781], ["Mg", 0.6608, 0.1683, 0.6955], ["O", 0.6728, 0.344, 0.9617], ["O", 0.4898, 0.1559, 0.7209], ["Mg", 0.8403, 0.5071, 0.9381], ["O", 0.0099, 0.9889, 0.9628], ["O", 0.8691, 0.5157, 0.8544], ["O", 0.5051, 0.508, 0.9604], ["O", 0.3134, 0.9949, 0.7827], ["Mg", 0.1503, 0.9996, 0.8074], ["O", 0.3287, 0.833, 0.7214], ["O", 0.5046, 0.8528, 0.8351], ["Mg", 0.177, 0.168, 0.6923], ["Mg", 0.8288, 0.0006, 0.6936], ["Mg", 0.011, 0.9945, 0.7453], ["Mg", 0.0166, 0.5216, 0.8836], ["Mg", 0.3664, 0.3266, 0.8179], ["O", 0.8335, 0.6713, 0.667], ["Mg", 0.3293, 0.5001, 0.9373], ["O", 0.6668, 0.8335, 0.9609], ["O", 0.8222, 0.4876, 0.7851], ["Y", 0.0084, 0.6341, 0.815], ["Mg", 0.1826, 0.686, 0.9365], ["Y", 0.8684, 0.0296, 0.9335], ["Y", 0.1759, 0.3378, 0.7538], ["Mg", 0.849, 0.3301, 0.767], ["O", 0.3538, 0.5356, 0.777], ["O", 0.8421, 0.1884, 0.9625], ["O", 0.8333, 0.8447, 0.7214], ["O", 0.1851, 0.5096, 0.7202], ["Mg", 0.3377, 0.6808, 0.7491], ["O", 0.8349, 0.8381, 0.9077], ["O", 0.0028, 0.6816, 0.7192], ["Mg", 0.4998, 0.5023, 0.7502], ["O", 0.4989, 0.0025, 0.667], ["O", 0.161, 0.6059, 0.8468], ["Mg", 0.0134, 0.1687, 0.8107]]}, "structure_after_r2scan": {"lattice_angstrom": [[9.228, 5.328, 0.0], [-9.228, 5.328, 0.0], [0.0, 0.0, 43.571]], "sites_fractional": [["Si", 0.9993, 0.5031, 0.6288], ["Si", 0.1667, 0.834, 0.6291], ["Si", 0.9992, 0.9999, 0.6293], ["Si", 0.1686, 0.3332, 0.6288], ["Si", 0.3323, 0.6668, 0.6292], ["Si", 0.3336, 0.1664, 0.6294], ["Si", 0.4992, 0.4993, 0.6291], ["Si", 0.6653, 0.8327, 0.6291], ["Si", 0.4985, 0.9997, 0.6295], ["Si", 0.6655, 0.3327, 0.6297], ["Si", 0.832, 0.6668, 0.6292], ["Si", 0.8294, 0.1637, 0.6288], ["C", 0.1665, 0.6674, 0.6147], ["C", 0.3329, 0.0001, 0.6148], ["C", 0.1664, 0.166, 0.6149], ["C", 0.3332, 0.5006, 0.6147], ["C", 0.4991, 0.8334, 0.6149], ["C", 0.4997, 0.333, 0.615], ["C", 0.6657, 0.6665, 0.6148], ["C", 0.8325, 0.9993, 0.6148], ["C", 0.6651, 0.1665, 0.6149], ["C", 0.8316, 0.4998, 0.6149], ["C", 0.9994, 0.8333, 0.615], ["C", 0.9991, 0.3333, 0.6157], ["Si", 0.1667, 0.6669, 0.5713], ["Si", 0.3333, 0.0, 0.5714], ["Si", 0.1667, 0.1663, 0.5714], ["Si", 0.3334, 0.5002, 0.5713], ["Si", 0.4998, 0.8333, 0.5714], ["Si", 0.5, 0.3332, 0.5715], ["Si", 0.6665, 0.6666, 0.5714], ["Si", 0.8331, 0.9997, 0.5713], ["Si", 0.6661, 0.1666, 0.5714], ["Si", 0.8328, 0.4999, 0.5714], ["Si", 0.9999, 0.8333, 0.5714], ["Si", 0.9998, 0.3333, 0.5716], ["C", 0.1667, 0.5, 0.5568], ["C", 0.3333, 0.8333, 0.5568], ["C", 0.1667, 1.0, 0.5568], ["C", 0.3333, 0.3333, 0.5568], ["C", 0.5, 0.6667, 0.5568], ["C", 0.5, 0.1667, 0.5568], ["C", 0.6667, 0.5, 0.5568], ["C", 0.8333, 0.8333, 0.5568], ["C", 0.6667, 1.0, 0.5568], ["C", 0.8333, 0.3333, 0.5568], ["C", 0.0, 0.6667, 0.5568], ["C", 0.0, 0.1667, 0.5568], ["Si", 0.1667, 0.5, 0.5134], ["Si", 0.3333, 0.8333, 0.5134], ["Si", 0.1667, 1.0, 0.5134], ["Si", 0.3333, 0.3333, 0.5134], ["Si", 0.5, 0.6667, 0.5134], ["Si", 0.5, 0.1667, 0.5134], ["Si", 0.6667, 0.5, 0.5134], ["Si", 0.8333, 0.8333, 0.5134], ["Si", 0.6667, 1.0, 0.5134], ["Si", 0.8333, 0.3333, 0.5134], ["Si", 0.0, 0.6667, 0.5134], ["Si", 0.0, 0.1667, 0.5134], ["C", 0.1667, 0.6667, 0.4989], ["C", 0.3333, 0.0, 0.4989], ["C", 0.1667, 0.1667, 0.4989], ["C", 0.3333, 0.5, 0.4989], ["C", 0.5, 0.8333, 0.4989], ["C", 0.5, 0.3333, 0.4989], ["C", 0.6667, 0.6667, 0.4989], ["C", 0.8333, 0.0, 0.4989], ["C", 0.6667, 0.1667, 0.4989], ["C", 0.8333, 0.5, 0.4989], ["C", 0.0, 0.8333, 0.4989], ["C", 0.0, 0.3333, 0.4989], ["Si", 0.1667, 0.6667, 0.4556], ["Si", 0.3333, 0.0, 0.4556], ["Si", 0.1667, 0.1667, 0.4556], ["Si", 0.3333, 0.5, 0.4556], ["Si", 0.5, 0.8333, 0.4556], ["Si", 0.5, 0.3333, 0.4556], ["Si", 0.6667, 0.6667, 0.4556], ["Si", 0.8333, 0.0, 0.4556], ["Si", 0.6667, 0.1667, 0.4556], ["Si", 0.8333, 0.5, 0.4556], ["Si", 0.0, 0.8333, 0.4556], ["Si", 0.0, 0.3333, 0.4556], ["C", 1.0, 0.5, 0.4413], ["C", 0.1667, 0.8333, 0.4413], ["C", 0.0, 0.0, 0.4413], ["C", 0.1667, 0.3333, 0.4413], ["C", 0.3333, 0.6667, 0.4413], ["C", 0.3333, 0.1667, 0.4413], ["C", 0.5, 0.5, 0.4413], ["C", 0.6667, 0.8333, 0.4413], ["C", 0.5, 1.0, 0.4413], ["C", 0.6667, 0.3333, 0.4413], ["C", 0.8333, 0.6667, 0.4413], ["C", 0.8333, 0.1667, 0.4413], ["Si", 1.0, 0.5, 0.3978], ["Si", 0.1667, 0.8333, 0.3978], ["Si", 0.0, 0.0, 0.3978], ["Si", 0.1667, 0.3333, 0.3978], ["Si", 0.3333, 0.6667, 0.3978], ["Si", 0.3333, 0.1667, 0.3978], ["Si", 0.5, 0.5, 0.3978], ["Si", 0.6667, 0.8333, 0.3978], ["Si", 0.5, 1.0, 0.3978], ["Si", 0.6667, 0.3333, 0.3978], ["Si", 0.8333, 0.6667, 0.3978], ["Si", 0.8333, 0.1667, 0.3978], ["C", 0.1667, 0.6667, 0.3833], ["C", 0.3333, 0.0, 0.3833], ["C", 0.1667, 0.1667, 0.3833], ["C", 0.3333, 0.5, 0.3833], ["C", 0.5, 0.8333, 0.3833], ["C", 0.5, 0.3333, 0.3833], ["C", 0.6667, 0.6667, 0.3833], ["C", 0.8333, 0.0, 0.3833], ["C", 0.6667, 0.1667, 0.3833], ["C", 0.8333, 0.5, 0.3833], ["C", 0.0, 0.8333, 0.3833], ["C", 0.0, 0.3333, 0.3833], ["H", 0.1667, 0.6667, 0.3588], ["H", 0.3333, 0.0, 0.3588], ["H", 0.1667, 0.1667, 0.3588], ["H", 0.3333, 0.5, 0.3588], ["H", 0.5, 0.8333, 0.3588], ["H", 0.5, 0.3333, 0.3588], ["H", 0.6667, 0.6667, 0.3588], ["H", 0.8333, 0.0, 0.3588], ["H", 0.6667, 0.1667, 0.3588], ["H", 0.8333, 0.5, 0.3588], ["H", 0.0, 0.8333, 0.3588], ["H", 0.0, 0.3333, 0.3588], ["Si", 0.003, 0.5028, 1.0], ["Si", 0.1711, 0.8361, 0.0002], ["Si", 0.0044, 0.9994, 0.0002], ["Si", 0.1664, 0.3345, 0.999], ["Si", 0.3362, 0.6676, 0.9993], ["Si", 0.3345, 0.1656, 0.9985], ["Si", 0.5004, 0.5005, 0.9992], ["Si", 0.6666, 0.8335, 0.9994], ["Si", 0.5027, 0.0014, 0.9999], ["Si", 0.6672, 0.3352, 0.9997], ["Si", 0.833, 0.666, 0.0007], ["Si", 0.8356, 0.1722, 0.0006], ["C", 0.1699, 0.6685, 0.014], ["C", 0.336, 0.0013, 0.0143], ["C", 0.1687, 0.1681, 0.0135], ["C", 0.3347, 0.5006, 0.0138], ["C", 0.5016, 0.8342, 0.0141], ["C", 0.5002, 0.3343, 0.0136], ["C", 0.6669, 0.6673, 0.014], ["C", 0.8352, 0.0017, 0.0132], ["C", 0.6676, 0.1687, 0.0143], ["C", 0.8347, 0.5007, 0.0143], ["C", 0.0016, 0.8321, 0.0145], ["C", 0.0019, 0.336, 0.0146], ["Si", 0.1674, 0.667, 0.0575], ["Si", 0.3338, 0.0003, 0.0576], ["Si", 0.1673, 0.1672, 0.0572], ["Si", 0.3335, 0.4999, 0.0573], ["Si", 0.5001, 0.8333, 0.0575], ["Si", 0.4997, 0.3334, 0.0573], ["Si", 0.6663, 0.6666, 0.0576], ["Si", 0.8335, 0.0003, 0.0573], ["Si", 0.6666, 0.1671, 0.0577], ["Si", 0.8335, 0.4999, 0.0577], ["Si", 0.0004, 0.8329, 0.0578], ["Si", 0.0004, 0.3339, 0.0577], ["C", 0.1667, 0.5, 0.0721], ["C", 0.3333, 0.8333, 0.0721], ["C", 0.1667, 1.0, 0.0721], ["C", 0.3333, 0.3333, 0.0721], ["C", 0.5, 0.6667, 0.0721], ["C", 0.5, 0.1667, 0.0721], ["C", 0.6667, 0.5, 0.0721], ["C", 0.8333, 0.8333, 0.0721], ["C", 0.6667, 1.0, 0.0721], ["C", 0.8333, 0.3333, 0.0721], ["C", 0.0, 0.6667, 0.0721], ["C", 0.0, 0.1667, 0.0721], ["Si", 0.1667, 0.5, 0.1156], ["Si", 0.3333, 0.8333, 0.1156], ["Si", 0.1667, 1.0, 0.1156], ["Si", 0.3333, 0.3333, 0.1156], ["Si", 0.5, 0.6667, 0.1156], ["Si", 0.5, 0.1667, 0.1156], ["Si", 0.6667, 0.5, 0.1156], ["Si", 0.8333, 0.8333, 0.1156], ["Si", 0.6667, 1.0, 0.1156], ["Si", 0.8333, 0.3333, 0.1156], ["Si", 0.0, 0.6667, 0.1156], ["Si", 0.0, 0.1667, 0.1156], ["C", 0.1667, 0.6667, 0.13], ["C", 0.3333, 0.0, 0.13], ["C", 0.1667, 0.1667, 0.13], ["C", 0.3333, 0.5, 0.13], ["C", 0.5, 0.8333, 0.13], ["C", 0.5, 0.3333, 0.13], ["C", 0.6667, 0.6667, 0.13], ["C", 0.8333, 0.0, 0.13], ["C", 0.6667, 0.1667, 0.13], ["C", 0.8333, 0.5, 0.13], ["C", 0.0, 0.8333, 0.13], ["C", 0.0, 0.3333, 0.13], ["Si", 0.1667, 0.6667, 0.1734], ["Si", 0.3333, 0.0, 0.1734], ["Si", 0.1667, 0.1667, 0.1734], ["Si", 0.3333, 0.5, 0.1734], ["Si", 0.5, 0.8333, 0.1734], ["Si", 0.5, 0.3333, 0.1734], ["Si", 0.6667, 0.6667, 0.1734], ["Si", 0.8333, 0.0, 0.1734], ["Si", 0.6667, 0.1667, 0.1734], ["Si", 0.8333, 0.5, 0.1734], ["Si", 0.0, 0.8333, 0.1734], ["Si", 0.0, 0.3333, 0.1734], ["C", 1.0, 0.5, 0.1877], ["C", 0.1667, 0.8333, 0.1877], ["C", 0.0, 0.0, 0.1877], ["C", 0.1667, 0.3333, 0.1877], ["C", 0.3333, 0.6667, 0.1877], ["C", 0.3333, 0.1667, 0.1877], ["C", 0.5, 0.5, 0.1877], ["C", 0.6667, 0.8333, 0.1877], ["C", 0.5, 1.0, 0.1877], ["C", 0.6667, 0.3333, 0.1877], ["C", 0.8333, 0.6667, 0.1877], ["C", 0.8333, 0.1667, 0.1877], ["Si", 1.0, 0.5, 0.2311], ["Si", 0.1667, 0.8333, 0.2311], ["Si", 0.0, 0.0, 0.2311], ["Si", 0.1667, 0.3333, 0.2311], ["Si", 0.3333, 0.6667, 0.2311], ["Si", 0.3333, 0.1667, 0.2311], ["Si", 0.5, 0.5, 0.2311], ["Si", 0.6667, 0.8333, 0.2311], ["Si", 0.5, 1.0, 0.2311], ["Si", 0.6667, 0.3333, 0.2311], ["Si", 0.8333, 0.6667, 0.2311], ["Si", 0.8333, 0.1667, 0.2311], ["C", 0.1667, 0.6667, 0.2456], ["C", 0.3333, 0.0, 0.2456], ["C", 0.1667, 0.1667, 0.2456], ["C", 0.3333, 0.5, 0.2456], ["C", 0.5, 0.8333, 0.2456], ["C", 0.5, 0.3333, 0.2456], ["C", 0.6667, 0.6667, 0.2456], ["C", 0.8333, 0.0, 0.2456], ["C", 0.6667, 0.1667, 0.2456], ["C", 0.8333, 0.5, 0.2456], ["C", 0.0, 0.8333, 0.2456], ["C", 0.0, 0.3333, 0.2456], ["H", 0.1667, 0.6667, 0.2702], ["H", 0.3333, 0.0, 0.2702], ["H", 0.1667, 0.1667, 0.2702], ["H", 0.3333, 0.5, 0.2702], ["H", 0.5, 0.8333, 0.2702], ["H", 0.5, 0.3333, 0.2702], ["H", 0.6667, 0.6667, 0.2702], ["H", 0.8333, 0.0, 0.2702], ["H", 0.6667, 0.1667, 0.2702], ["H", 0.8333, 0.5, 0.2702], ["H", 0.0, 0.8333, 0.2702], ["H", 0.0, 0.3333, 0.2702], ["Mg", 0.3215, 0.696, 0.8789], ["O", 0.0045, 0.6744, 0.9115], ["O", 0.5078, 0.6949, 0.899], ["O", 0.4986, 0.4987, 0.6669], ["Mg", 0.2096, 0.5201, 0.8108], ["Mg", 0.8316, 0.8149, 0.8108], ["O", 0.8214, 0.9963, 0.8205], ["O", 0.5104, 0.0029, 0.9622], ["Mg", 0.3616, 0.8547, 0.8032], ["O", 0.176, 0.3333, 0.6667], ["O", 0.8457, 0.3562, 0.9098], ["O", 0.1745, 0.5084, 0.9065], ["Y", 0.8243, 0.6425, 0.7516], ["O", 0.8252, 0.3355, 0.7215], ["Mg", 0.344, 0.1592, 0.7516], ["O", 0.1615, 0.3443, 0.9618], ["O", 0.0263, 0.3425, 0.7918], ["O", 0.457, 0.3319, 0.7785], ["O", 0.335, 0.166, 0.6673], ["Mg", 0.0061, 0.3484, 0.9356], ["O", 0.6556, 0.5088, 0.7189], ["O", 0.175, 0.8401, 0.9621], ["O", 0.1709, 0.1792, 0.8367], ["O", 0.0066, 0.8225, 0.835], ["Y", 0.8795, 0.7078, 0.8757], ["O", 0.5145, 0.8561, 0.7747], ["O", 0.6602, 0.1687, 0.786], ["Mg", 0.6494, 0.8266, 0.7455], ["O", 0.8209, 0.1559, 0.6668], ["Mg", 0.501, 0.3298, 0.6949], ["Mg", 0.502, 0.8415, 0.9342], ["O", 0.671, 0.0081, 0.9092], ["O", 0.0097, 0.1602, 0.7201], ["O", 0.5387, 0.3463, 0.8411], ["Mg", 0.1685, 0.831, 0.7506], ["Y", 0.9934, 0.3335, 0.6949], ["Y", 0.1765, 0.3086, 0.8779], ["Mg", 0.526, 0.0256, 0.7496], ["O", 0.6907, 0.7073, 0.8453], ["O", 0.3562, 0.4932, 0.8378], ["O", 0.3355, 0.3327, 0.721], ["O", 0.3302, 0.6665, 0.6671], ["O", 0.8281, 0.6625, 0.9625], ["Mg", 0.4951, 0.8342, 0.6922], ["Mg", 0.001, 0.8334, 0.6912], ["Mg", 0.5148, 0.67, 0.8081], ["O", 0.9941, 0.194, 0.9037], ["O", 0.1963, 0.6852, 0.784], ["Mg", 0.4837, 0.3242, 0.9363], ["O", 0.5156, 0.1829, 0.9111], ["O", 0.1235, 0.1314, 0.7773], ["O", 0.0063, 0.5101, 0.9621], ["O", 0.9937, 0.8322, 0.7764], ["O", 0.9984, 0.5114, 0.6668], ["O", 0.3603, 0.3719, 0.9058], ["Mg", 0.6187, 0.3293, 0.7994], ["Y", 0.5216, 0.5194, 0.872], ["Mg", 0.6611, 0.6663, 0.6913], ["Mg", 0.9996, 0.8189, 0.9418], ["Mg", 0.165, 0.6722, 0.6941], ["O", 0.6639, 0.8319, 0.667], ["Mg", 0.3598, 0.0076, 0.9348], ["O", 0.68, 0.5123, 0.9049], ["O", 0.1675, 0.8351, 0.667], ["Y", 0.6731, 0.8859, 0.8704], ["O", 0.3397, 0.6686, 0.9613], ["O", 0.6659, 0.3321, 0.6678], ["Y", 0.6695, 0.3173, 0.8777], ["O", 0.1694, 0.9982, 0.7207], ["O", 0.9988, 0.0001, 0.6673], ["Mg", 0.3407, 0.5049, 0.6921], ["Mg", 0.3315, 0.997, 0.6935], ["O", 0.6569, 0.9918, 0.7195], ["Mg", 0.8257, 0.4994, 0.6935], ["Mg", 0.6702, 0.6693, 0.9368], ["Mg", 0.6539, 0.0006, 0.8049], ["O", 0.3421, 0.1595, 0.9613], ["O", 0.3337, 0.8326, 0.9107], ["Mg", 0.6712, 0.1728, 0.9366], ["O", 0.4973, 0.6671, 0.7199], ["O", 0.6717, 0.6985, 0.7783], ["Mg", 0.6577, 0.1642, 0.6955], ["O", 0.6693, 0.3401, 0.9619], ["O", 0.4865, 0.1519, 0.7211], ["Mg", 0.8358, 0.5021, 0.9381], ["O", 0.0052, 0.9841, 0.9629], ["O", 0.8643, 0.5095, 0.8545], ["O", 0.5012, 0.5034, 0.9607], ["O", 0.3107, 0.9911, 0.7826], ["Mg", 0.1456, 0.9932, 0.8069], ["O", 0.3256, 0.8291, 0.7216], ["O", 0.5, 0.8494, 0.8358], ["Mg", 0.1733, 0.1639, 0.6922], ["Mg", 0.8254, 0.9962, 0.6936], ["Mg", 0.0079, 0.9905, 0.7452], ["Mg", 0.0125, 0.5165, 0.8837], ["Mg", 0.3622, 0.3202, 0.818], ["O", 0.8306, 0.6678, 0.6672], ["Mg", 0.3249, 0.4947, 0.9375], ["O", 0.6625, 0.8287, 0.9612], ["O", 0.8185, 0.4835, 0.7851], ["Y", 0.0041, 0.6277, 0.8151], ["Mg", 0.1777, 0.6803, 0.9369], ["Y", 0.8622, 0.0236, 0.934], ["Y", 0.1715, 0.3343, 0.7539], ["Mg", 0.8443, 0.3253, 0.7672], ["O", 0.3503, 0.5322, 0.7772], ["O", 0.8382, 0.1844, 0.9626], ["O", 0.8295, 0.8403, 0.7214], ["O", 0.1815, 0.5053, 0.7204], ["Mg", 0.334, 0.6765, 0.7491], ["O", 0.8308, 0.8321, 0.9081], ["O", 1.0, 0.678, 0.7193], ["Mg", 0.4964, 0.4986, 0.7501], ["O", 0.4963, 0.9988, 0.6673], ["O", 0.1571, 0.6009, 0.847], ["Mg", 0.01, 0.1631, 0.8107]]}, "definitions": "The barrier for holes is the channel's valence edge less the insulator's, and that for electrons is the insulator's conduction edge less the channel's. By our own rule, the glass's valence edge passes over one filled level for every 20 anions, which in oxides usually puts it 0.2 to 0.7 eV under the highest, and with nitrogen can put it further. Its conduction edge passes over up to as many empty levels that are spread over fewer than ten atoms.", "run_times": ["r²SCAN and HSE06 on the channel's crystal (8 atoms): 8 s on 16 vCPUs (Intel Xeon).", "melt, quench and vibrations of the glass with PET-MAD, 6 runs (126 atoms): 1,035 to 3,420 s each on 4 vCPUs (AMD EPYC, Intel Xeon).", "r²SCAN relaxation of the glass in the DFT code, 6 runs (126 atoms): 81 to 481 s each on 16 vCPUs (AMD EPYC, Intel Xeon).", "levels of the glass in the DFT code, once with HSE06 and twice with dielectric-dependent PBE0, 6 runs (126 atoms): 301 to 694 s each on 16 vCPUs (AMD EPYC, Intel Xeon).", "melt and quench of the insulator on the channel with PET-MAD, 10 runs (285 atoms): 640 to 1,549 s each on 16 vCPUs (AMD EPYC, Intel Xeon).", "r²SCAN relaxation of the stack in the DFT code, 10 runs (381 atoms): 188 to 906 s each on 16 vCPUs (Intel Xeon)."]}